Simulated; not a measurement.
{"film": "amorphous InGaZnO₄ of low density (5.53 g/cm³)", "defect": "one added H", "method": "Plane-wave PAW DFT in VASP 6.6.1, with the potentials In_d, Ga_d_GW, Zn, O and H, at 450 eV, in a periodic amorphous cell of about 72 metal atoms, made self-consistent at the one k-point (¼, ¼, ¼). Each run begins with a rough one in PBEsol, which in a charged cell gives a BRMIX warning, as it starts from neutral atoms. Every run is a single point at a structure that r²SCAN relaxed in our DFT code, in a cell that a learned potential had quenched. A defect's structure is a minimum from a search about one site. It needn't be the lowest there, nor its charge the stable one. The cell has one defect for about 100 O, and a uniform background cancels any charge. Its O are matched to the perfect film's by the least movement, which also names any vacant site, and a distance from the defect is from the nearest of that site and its H. r²SCAN and LAK are meta-GGAs, and HSE06 is a screened hybrid. A quadrupole coupling, as NMR sees it, is C_Q = eQV_zz/h, where V_zz is the largest principal value in size of the electric field gradient at the nucleus, with the atoms at rest and no spin. η is that tensor's asymmetry, from 0 to 1, and near 1 the sign of C_Q means little. Q is 2.85783 for ²H, −25.58 for ¹⁷O, 772 for ¹¹⁵In, 107 for ⁷¹Ga and 122 for ⁶⁷Zn, in mb (Pyykkö, Mol. Phys. 116, 1328, 2018), the last good to 8%. The cores are frozen, so their polarisation is left out. The atoms described are any H, any hydroxyl's O, the nearest metal to any H on metal and, where electrons are trapped, the nearby metal or pair of metals whose spheres gain most s electrons in r²SCAN. Beside an H, those must also match the metals that hold the electrons in our DFT code. If that leaves no O or no metal, the most changed one is added, which is that within 4 Å whose 1s level the defect moves most, up or down. In, Ga and Zn count as bonded to O within 2.65, 2.35 and 2.5 Å, and to H within 2.45, 2.2 and 2.25, and H to O within 1.3.", "film's_making": "The film is modelled by 8 cubic, periodic and stoichiometric cells of 168 atoms, with no surface and no hydrogen of their own. A learned potential cooled each from a melt, at 10 K/ps from 1,900 to 700 K, in a swollen box that it then released, which left it less dense, with wider voids. r²SCAN relaxed the cells to zero pressure, though a cube keeps a shear stress of about 1 GPa, and aged them: it put a vacancy (neutral, and +2) or a proton at each O, or a hydride beside each metal atom, relaxed, undid that and relaxed again, and kept any form that was over 0.04 eV lower with no O–O or metal–metal bond. A wider search can still find lower ones. A sputtered or ALD film isn't made so, and its structure may differ.", "known_errors": "Against PySCF's r²SCAN with all electrons in 11 small molecules, the gradients at In, Ga and Zn were on average 10 to 12% too small with the usual potentials, and 2 to 4% with semicore ones, which free the next s and p shells. With either they were about 4% too small at O, and 3% too large at H. In four cells of amorphous InGaZnO₄, semicore potentials raised In's by 10%, Ga's by 9% and Zn's by 4%. No value here is corrected for that. In five defects' cells with the usual potentials, a cutoff of 600 eV or four k-points moved an element's in r²SCAN by under 1% on average. No larger cell was tried, and no second code has repeated a film.", "lab_check": "Against seven measured couplings of Zn, Ga and O in crystalline oxides and hydroxides, r²SCAN's median miss was 20%, which misses our bar of 15%, LAK's 20% and HSE06's 18%. r²SCAN's were 20 to 26% too small at three Ga, 43% at the one Zn, and up to 17% too large at three O. With semicore potentials, which we tried afterwards, its median miss was 18%. We found none at In or H, or in a film.", "series": "Quadrupole couplings: added H atoms in amorphous InGaZnO₄ of low density (5.53 g/cm³)", "cell": {"name": "cell 6, site 78", "atoms_with_no_defect": "In24 Ga24 Zn24 O96", "side_Å": 13.27, "film's_density_g/cm³": 5.53}, "charge": "−1", "hydrogen_is": "a hydroxyl", "atoms_within_4_Å_of_the_defect_or_described_below,_by_their_numbers_in_this_cell,_xyz_in_Å": "H 168: 0.00 0.00 0.00; O 155: 0.20 -0.95 0.14; O 115: 0.77 1.79 -0.28; Ga 30: 2.02 -0.88 0.76; Ga 36: -1.32 -2.02 -0.31; O 98: -2.17 1.56 0.49; O 88: 1.78 0.45 2.03; O 157: -1.89 -1.02 -1.73; O 126: 2.77 -0.50 -0.94; Ga 31: 2.27 1.40 -1.32; O 78: 0.94 0.16 -2.85; Ga 27: -0.89 0.02 -2.88; Ga 42: 1.79 2.16 1.29; In 1: -1.07 2.94 -0.64; In 0: 0.06 -0.59 3.18; In 9: -2.78 0.11 1.95; O 103: -2.86 -1.74 0.66; O 152: -1.38 1.82 -2.67; O 97: -0.69 -3.71 -0.17; O 108: 2.54 -2.34 1.64; In 20: 2.04 -1.69 -2.81; O 91: 3.28 2.23 0.13; Zn 51: -3.81 -0.68 -0.86", "about_this_form": ["A wider search in r²SCAN has since found a lower form at this site and charge.", "Its H is bonded as at charge +1, and metals nearby trap the two further electrons. Except in Ga-rich films with no In, such forms nearly always lie over their site's form at +1 in HSE06, even with the Fermi level at the conduction edge.", "The film doesn't go back once this defect is undone, so its changes include a lasting rearrangement."], "nuclei": [{"nucleus": "²H of atom 168", "is": "a hydroxyl's H", "neighbours_(and_how_many_O_each_metal_has)": "nearest O at 0.983 and 1.97 Å; its O has Ga at 1.92 Å (4 O), Ga at 1.92 Å (4 O)", "C_Q_MHz": {"r²SCAN": 0.241, "LAK": 0.24, "HSE06": 0.242}, "η": {"r²SCAN": 0.1, "LAK": 0.11, "HSE06": 0.1}}, {"nucleus": "¹⁷O of atom 155", "is": "a hydroxyl's O", "neighbours_(and_how_many_O_each_metal_has)": "Ga at 1.92 Å (4 O), Ga at 1.92 Å (4 O); H at 0.983 Å", "from_the_defect_Å": 0.98, "in_the_perfect_film": "Ga at 1.83 Å (4 O), Ga at 2.01 Å (5 O), Zn at 2.27 Å (4 O), In at 2.46 Å (6 O)", "moved_from_there_Å": 1.09, "in_the_perfect_film_in_r²SCAN": {"C_Q_MHz": 4.48, "η": 0.27}, "C_Q_MHz": {"r²SCAN": 7.18, "LAK": 7.06, "HSE06": 7.38}, "η": {"r²SCAN": 0.57, "LAK": 0.68, "HSE06": 0.53}}, {"nucleus": "¹¹⁵In of atom 0", "is": "a metal with a share of the trapped electrons", "neighbours": "O at 2.11, 2.25 and 2.32 Å; nearest metal Ga at 3.12 Å", "from_the_defect_Å": 3.23, "in_the_perfect_film": "O at 2.06, 2.07, 2.12, 2.20 and 2.43 Å; nearest metal Ga at 3.06 Å", "moved_from_there_Å": 0.4, "s_electrons_gained_in_r²SCAN": 0.21, "in_the_perfect_film_in_r²SCAN": {"C_Q_MHz": -249, "η": 0.57}, "C_Q_MHz": {"r²SCAN": 210, "LAK": 216, "HSE06": 223}, "η": {"r²SCAN": 0.75, "LAK": 0.8, "HSE06": 0.82}}], "other_atoms_within_4_Å": {"columns": "the atom (and its neighbours), its distance from the defect in Å, C_Q in MHz in the perfect film in r²SCAN, the same here in r²SCAN, LAK and HSE06, and η here in r²SCAN", "rows": ["O 115 (InGa2) 1.97 5.37 4.39 4.12 4.56 0.60", "Ga 30 (4 O) 2.33 17.8 21.6 21.8 22.7 0.51", "Ga 36 (4 O, was 5 O) 2.44 -7.7 24.7 24.8 25.6 0.90", "O 98 (In3, was In2Ga) 2.72 5.64 -5.40 -4.93 -5.64 0.67", "O 88 (InGa2) 2.74 6.07 5.26 4.91 5.45 0.48", "O 157 (Ga2Zn) 2.76 4.93 5.46 5.05 5.64 0.65", "O 126 (InGa2Zn) 2.96 2.68 3.17 3.05 3.24 0.51", "Ga 31 (4 O, was 5 O) 2.98 -16.5 -26.4 -26.7 -27.6 0.03", "O 78 (In2Ga, was In2Ga2) 3.01 -3.30 3.03 -2.83 3.18 0.95", "Ga 27 (4 O) 3.01 -15.4 -14.0 -14.1 -14.6 0.66", "Ga 42 (4 O) 3.09 13.8 16.9 17.0 17.5 0.81", "In 1 (6 O, was 5 O) 3.20 -227 175 174 186 0.58", "In 9 (5 O, was 6 O) 3.39 226 -111 -114 -119 0.68", "O 103 (In2GaZn) 3.41 -3.04 -2.70 -2.56 -2.85 0.63", "O 152 (InGa2) 3.51 3.97 -3.55 -3.38 -3.69 0.81", "O 97 (InGaZn) 3.78 4.46 5.41 4.89 5.64 0.66", "O 108 (InGaZn) 3.83 5.26 -4.87 -4.58 -5.10 0.76", "In 20 (5 O, was 6 O) 3.86 171 264 261 280 0.36", "O 91 (InGa2) 3.96 6.13 5.77 5.31 6.00 0.48", "Zn 51 (5 O) 3.97 17.2 11.3 11.5 11.5 0.91"]}, "run_times": ["r²SCAN ground state, with core levels and field gradients, in VASP, 2 runs (168 to 169 atoms): 639 to 847 s each on 16 vCPUs (AMD EPYC, Intel Xeon).", "LAK ground state, with core levels and field gradients, in VASP (169 atoms): 1,354 s on 16 vCPUs (AMD EPYC).", "HSE06 ground state, with core levels and field gradients, in VASP (169 atoms): 3,764 s on 16 vCPUs (AMD EPYC)."]}